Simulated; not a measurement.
{"formula": "C14H8Cl2O2", "space_group": "P2/c", "property": "electric field gradients and quadrupole couplings", "method": {"name": "r²SCAN+rVV10", "program": "dft", "known_error": "In our tests on 74 crystals, 83 quadrupole couplings of various elements lay typically 10% from the measured ones, and within 25% four times in five, though small ones can be far off."}, "notes": ["The gradients are for atoms at rest. Vzz is the tensor's principal value of largest size. A coupling is the size of eQVzz/h, for the isotope's tabulated quadrupole moment Q (Stone, IAEA, INDC(NDS)-0833, 2021). A site's number counts its element's sites in the structure's order.", "Our tests had no ²H. Where water or a CH₃, NH₃ or NH₄ group turns, a measured coupling is an average, and can be far smaller.", "The remaining notes are on the crystal's structure and ground state.", "In a crystal of molecules, the gap in r²SCAN+rVV10 was typically 35 to 45% narrower than by G₀W₀ in our tests."], "structure": {"cell": {"a": 5.894, "b": 3.744, "c": 25.95, "beta": 101.97}, "sites": [["C", "4g", 0.0141, 0.1114, 0.4164], ["C", "4g", 0.0233, 0.0536, 0.1778], ["C", "4g", 0.0745, 0.0769, 0.7781], ["C", "4g", 0.1038, -0.0046, 0.8737], ["C", "4g", 0.2052, 0.2676, 0.0929], ["C", "4g", 0.2405, 0.2191, 0.1858], ["C", "4g", 0.333, 0.3255, 0.1434], ["H", "4g", 0.1103, 0.0725, 0.4563], ["H", "4g", 0.2728, 0.1214, 0.8799], ["H", "4g", 0.3377, 0.2674, 0.2253], ["H", "4g", 0.5006, 0.455, 0.15], ["O", "4g", 0.2621, 0.2282, 0.784], ["Cl", "4g", 0.3217, 0.3991, 0.0397]], "relaxed_in": "r²SCAN+rVV10", "starting_structure": "a measured one from the Crystallography Open Database"}, "values": {"sites": {"C1": {"Vzz_1e21_V_per_m2": 2.56, "asymmetry": 0.31}, "C2": {"Vzz_1e21_V_per_m2": 2.08, "asymmetry": 0.52}, "C3": {"Vzz_1e21_V_per_m2": 4.72, "asymmetry": 0.13}, "C4": {"Vzz_1e21_V_per_m2": 3.39, "asymmetry": 0.05}, "C5": {"Vzz_1e21_V_per_m2": -3.91, "asymmetry": 0.45}, "C6": {"Vzz_1e21_V_per_m2": 3.7, "asymmetry": 0.1}, "C7": {"Vzz_1e21_V_per_m2": 2.69, "asymmetry": 0.31}, "H1": {"Vzz_1e21_V_per_m2": 2.86, "asymmetry": 0.07, "isotope": "2H", "quadrupole_coupling_size_MHz": 0.197, "highest_NQR_line_MHz": 0.151}, "H2": {"Vzz_1e21_V_per_m2": 2.87, "asymmetry": 0.04, "isotope": "2H", "quadrupole_coupling_size_MHz": 0.198, "highest_NQR_line_MHz": 0.151}, "H3": {"Vzz_1e21_V_per_m2": 2.9, "asymmetry": 0.08, "isotope": "2H", "quadrupole_coupling_size_MHz": 0.2, "highest_NQR_line_MHz": 0.154}, "H4": {"Vzz_1e21_V_per_m2": 2.83, "asymmetry": 0.07, "isotope": "2H", "quadrupole_coupling_size_MHz": 0.196, "highest_NQR_line_MHz": 0.15}, "O": {"Vzz_1e21_V_per_m2": -17.6, "asymmetry": 0.28, "isotope": "17O", "quadrupole_coupling_size_MHz": 10.9, "highest_NQR_line_MHz": 3.22}, "Cl": {"Vzz_1e21_V_per_m2": 34.2, "asymmetry": 0.15, "Vzz_axis": "towards a neighbouring C", "isotope": "35Cl", "quadrupole_coupling_size_MHz": 67.5, "highest_NQR_line_MHz": 33.9}}}, "ground_state": {"method": "r²SCAN+rVV10", "program": "dft", "energy_above_hull_meV_per_atom": 269, "magnetic_order": "none"}, "notes_on_the_results": {"notes": ["Among the atoms of Cl, Vzz lies along 2 different directions.", "By Löwdin's projections, Cl's p orbital along the axis of Vzz holds 1.28 electrons, and the two across it 1.93 each on average. These counts move charge from anions to cations, so they compare only between sites with like neighbours, and to about 0.03 electron. In our tests such counts followed large changes of a gradient, but not always those of about 10%.", "The remaining notes are on the crystal's structure and ground state.", "Its volume ends 5% smaller than in the measured structure from which it began. The calculation leaves out thermal and zero-point expansion."]}, "run_times": {"this_property": ["r²SCAN+rVV10 single point with electric field gradients (52 atoms, 70 k-points): 17 s on 16 vCPUs (AMD EPYC).", "r²SCAN+rVV10 single point (52 atoms, 70 k-points): 25 s on 16 vCPUs (AMD EPYC).", "Together these used 11 vCPU-minutes."]}}